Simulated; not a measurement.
{"formula": "CaSc2Co9", "space_group": "R-3m", "property": "plasma frequency and Fermi velocity", "method": {"name": "r²SCAN", "program": "The DFT code and BoltzTraP2 26.3.1", "known_error": "In our tests on 28 metals, its plasma frequencies missed the measured ones by 13% in the median and were mostly too high, most of all in the magnets Fe and FeSn, at 1.7 and 2.6 times the measured."}, "notes": ["BoltzTraP2 interpolated the bands from 396 irreducible k-points. The sums over the Fermi surface are at 300 K, without spin–orbit coupling. The plasma frequency is Drude's, unscreened. All electrons are taken to have one mean free path λ, which isn't calculated. Correlations that make electrons heavier are left out.", "These are the figures of the magnetic order that is given, and can change much with that order.", "The remaining notes are on the crystal's structure and ground state.", "r²SCAN puts the magnetic metals Cr, Fe and Co too low in energy beside many of their compounds, so one that has been made can seem unstable, most of all where that element is among its competing phases.", "r²SCAN can give a metal moments that are too large, or that the real one lacks, and can choose the wrong order."], "values": {"plasma_frequency_eV": 3.24, "rms_fermi_velocity_1e5_m_per_s": 2.55, "resistivity_times_mean_free_path_1e-16_ohm_m2": 16.3, "lowest_plasma_frequency_eV": 3.17, "highest_plasma_frequency_eV": 3.28, "resistivity_times_mean_free_path_along_best_axis_1e-16_ohm_m2": 15.7, "resistivity_times_mean_free_path_along_worst_axis_1e-16_ohm_m2": 17.8, "spin_polarisation_of_current_percent": 62}, "structure": {"cell": {"a": 4.956, "c": 23.255}, "sites": [["Ca", "3a", 0, 0, 0], ["Sc", "6c", 0, 0, 0.1425], ["Co", "3b", 0, 0, 0.5], ["Co", "6c", 0, 0, 0.3334], ["Co", "18h", 0.1655, 0.8345, 0.2491]], "relaxed_in": "r²SCAN", "starting_structure": "a calculated one from the Alexandria database"}, "ground_state": {"method": "r²SCAN", "program": "dft", "energy_above_hull_meV_per_atom": 34, "magnetic_order": "ferromagnetic"}, "notes_on_the_results": {"notes": ["The plasma frequency is 3.28 eV in the ab plane and 3.17 along c, with a root mean square of 3.24.", "The resistivity times λ is 15.7 × 10⁻¹⁶ Ω m² in the ab plane and 17.8 along c, with a harmonic mean of 16.3.", "The mean plasma frequency is 2.91 eV for the majority spin and 1.42 eV for the minority spin, which add in squares. In these sums the two spins have 0.17 and 0.68 states per eV and atom, with root-mean-square velocities of 5.05 and 1.25 × 10⁵ m/s. With one relaxation time, the current's spin polarisation is 62%, in favour of the majority spin."]}, "run_times": {"this_property": ["r²SCAN single point with band energies, 6 runs (12 atoms, 500 k-points, spin-polarised): from 17 s (bands at 58 k-points) to 46 s (bands at 320 k-points) on 16 vCPUs (AMD EPYC), summing to 3.1 min.", "BoltzTraP2, band interpolation and Boltzmann transport, 3 runs (12 atoms): from 11 s (20 bands, 132 irreducible k-points) to 13 s (19 bands, 58 irreducible k-points) on 4 vCPUs (Intel Xeon), summing to 35 s.", "Together these used 51 vCPU-minutes."]}}